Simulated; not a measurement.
{"material": "amorphous Si₀.₆Sr₀.₄O₀.₉₇N₀.₄₂ on InGaSb₂", "family": "amorphous insulators on silicon, germanium and other cubic channels", "design": {"channel": "InGaSb2", "host": "Si", "guest": "Sr", "share": 0.4, "nitrogen": 0.3}, "what": "one periodic stack of amorphous Si₀.₆Sr₀.₄O₀.₉₇N₀.₄₂ and InGaSb₂(001), with two interfaces", "formula": "Ga24In24Sr31N36O83Sb40Si47", "method": "A stack is periodic, with two abrupt interfaces on InGaSb₂(001), and has no native oxide, interlayer, hydrogen or fixed charge. Both of the channel's faces end in Ga and In. The insulator has just enough extra anions to take the electrons of the faces' cut bonds. The channel is an unstrained, ordered cell of eight atoms, and not a random alloy. The insulator was melted and quenched between the faces by the learned potential PET-MAD, with every mass set to 25 u, under restraints that keep the channel whole, its back bonds free of anions, the anions apart and the film unpolarised. Then r²SCAN relaxed it for up to about eight steps at one k-point, with the channel's inner planes held, and lined up the two sides by the potentials at their atoms. The insulator's edges are medians over 6 cells of the glass alone, which PET-MAD quenched and r²SCAN relaxed. They are from PBE0 with 1/ε∞ of exact exchange, in one snapshot of PET-MAD's zero-point and 300 K vibrations. The channel's edges are HSE06's at r²SCAN's lattice, with the valence edge raised as spin–orbit coupling raises r²SCAN's. The code is our DFT code, but for the channel's lattice and spin–orbit shift and the glass's ε∞, which are VASP's.", "check_against_measurements": {"summary": "This method failed its check, against internal photoemission from one group on 12 channels and photoemission from seven groups on silicon. Between channels, a change in the insulator's conduction edge over the channel's valence edge was 0.68 eV off (root mean square), where 0.5 was allowed and predicting no change gives 0.70. A change of insulator was 0.69 eV off for electrons, against 0.64, and 0.87 for holes, against 0.92. Without silica, both were about twice as far off as predicting no change. Against internal photoemission, the conduction edges of insulators other than silica lay 0.5 eV too low on silicon, on average, and 0.5 eV too high on germanium. Barriers for holes were 0.7 eV too high on average, and Al₂O₃'s and HfO₂'s on silicon 0.9 to 2.3 eV too high. Nine of the alloy channels weren't compared, SiGe among them. The channel's gap, which the barrier for electrons subtracts, is unchecked, as are the density, the permittivity and the bonds.", "properties": {}}, "caveats": ["The potential feels no long-range field, and it sets where the ions near the interface end up, and so the interface's dipole. Melting eight pairs again in r²SCAN moved their mean barriers by up to 0.7 eV, and the standard errors leave that out.", "A stack has a gap if r²SCAN gives it over 0.3 eV at its one k-point. The others are averaged in, and the mean is unsound if they are the majority.", "By our own rule, a cell is partly crystallised if its cations' strongest Bragg peak is over half a perfect crystal's. Glassy ones have 0.15 to 0.4 of it, and some lie between.", "The hybrid's gaps of these glasses can miss those of real films by about 2 eV either way. Silica's is 9.9 eV against a measured 8.9 (Afanas'ev and Stesmans, 2000)."], "caution": "Some of these results are doubtful; see the notes after them.", "this_stack": {"electron_barrier_ev": 3.339, "hole_barrier_ev": 2.369, "r2scan_gap_at_one_k_point_ev": 0.921}, "mean_of_all_stacks": {"electron_barrier_ev": 3.339, "hole_barrier_ev": 2.367, "percent_with_a_gap": 60.0}, "partly_crystallised": false, "strongest_bragg_peak_of_the_cations": 0.114, "mean_atom_of_the_channel_faces": {"bonds_to_insulator_anions": 1.5, "bonds_to_insulator_cations": 0.25, "bonds_along_the_face": 0.0, "share_with_under_four_bonds": 0.438}, "largest_force_left_ev_angstrom": 0.218, "quench_ps": 13.8, "structure_from_learned_potential": {"lattice_angstrom": [[12.697, 0.0, 0.0], [0.0, 12.697, 0.0], [0.0, 0.0, 37.313]], "sites_fractional": [["Ga", 0.0373, 0.0154, 0.4144], ["In", 0.279, 0.2559, 0.4316], ["Ga", 0.0172, 0.5327, 0.4276], ["In", 0.2303, 0.7234, 0.4258], ["Ga", 0.5458, 0.02, 0.42], ["In", 0.7227, 0.2256, 0.4187], ["Ga", 0.4716, 0.463, 0.4249], ["In", 0.7955, 0.7657, 0.4446], ["Sb", 0.1168, 0.3691, 0.3909], ["Sb", 0.3952, 0.1289, 0.3825], ["Sb", 0.1272, 0.866, 0.3776], ["Sb", 0.3828, 0.6172, 0.3843], ["Sb", 0.6154, 0.3785, 0.38], ["Sb", 0.8872, 0.1231, 0.3809], ["Sb", 0.6382, 0.8595, 0.3864], ["Sb", 0.8852, 0.6386, 0.3845], ["Ga", 0.004, 0.2548, 0.3418], ["In", 0.2593, 0.007, 0.34], ["Ga", 0.9978, 0.7482, 0.3384], ["In", 0.2441, 0.4945, 0.3427], ["Ga", 0.5009, 0.2521, 0.3389], ["In", 0.7473, 0.9938, 0.3406], ["Ga", 0.5043, 0.7533, 0.3431], ["In", 0.7575, 0.5075, 0.3411], ["Sb", 0.1164, 0.125, 0.2978], ["Sb", 0.3836, 0.375, 0.2978], ["Sb", 0.1164, 0.625, 0.2978], ["Sb", 0.3836, 0.875, 0.2978], ["Sb", 0.6164, 0.125, 0.2978], ["Sb", 0.8836, 0.375, 0.2978], ["Sb", 0.6164, 0.625, 0.2978], ["Sb", 0.8836, 0.875, 0.2978], ["Ga", 0.0, 0.0, 0.2552], ["In", 0.25, 0.25, 0.2552], ["Ga", 0.0, 0.5, 0.2552], ["In", 0.25, 0.75, 0.2552], ["Ga", 0.5, 0.0, 0.2552], ["In", 0.75, 0.25, 0.2552], ["Ga", 0.5, 0.5, 0.2552], ["In", 0.75, 0.75, 0.2552], ["Sb", 0.1164, 0.375, 0.2127], ["Sb", 0.3836, 0.125, 0.2127], ["Sb", 0.1164, 0.875, 0.2127], ["Sb", 0.3836, 0.625, 0.2127], ["Sb", 0.6164, 0.375, 0.2127], ["Sb", 0.8836, 0.125, 0.2127], ["Sb", 0.6164, 0.875, 0.2127], ["Sb", 0.8836, 0.625, 0.2127], ["Ga", 0.0, 0.25, 0.1701], ["In", 0.25, 0.0, 0.1701], ["Ga", 0.0, 0.75, 0.1701], ["In", 0.25, 0.5, 0.1701], ["Ga", 0.5, 0.25, 0.1701], ["In", 0.75, 0.0, 0.1701], ["Ga", 0.5, 0.75, 0.1701], ["In", 0.75, 0.5, 0.1701], ["Sb", 0.1164, 0.125, 0.1276], ["Sb", 0.3836, 0.375, 0.1276], ["Sb", 0.1164, 0.625, 0.1276], ["Sb", 0.3836, 0.875, 0.1276], ["Sb", 0.6164, 0.125, 0.1276], ["Sb", 0.8836, 0.375, 0.1276], ["Sb", 0.6164, 0.625, 0.1276], ["Sb", 0.8836, 0.875, 0.1276], ["Ga", 0.9939, 0.0042, 0.0857], ["In", 0.2466, 0.2494, 0.0839], ["Ga", 0.0004, 0.4965, 0.0841], ["In", 0.2508, 0.7471, 0.086], ["Ga", 0.4985, 0.9975, 0.0848], ["In", 0.754, 0.2491, 0.0844], ["Ga", 0.5015, 0.4988, 0.0873], ["In", 0.7476, 0.7535, 0.0836], ["Sb", 0.1145, 0.3734, 0.0379], ["Sb", 0.3776, 0.1158, 0.0418], ["Sb", 0.1029, 0.863, 0.045], ["Sb", 0.3788, 0.6113, 0.0438], ["Sb", 0.6039, 0.3659, 0.0444], ["Sb", 0.876, 0.1182, 0.0387], ["Sb", 0.6115, 0.8779, 0.0391], ["Sb", 0.8669, 0.6108, 0.0399], ["Ga", 0.9993, 0.235, 0.9974], ["In", 0.246, 0.9742, 0.0046], ["Ga", 0.9951, 0.7338, 0.0032], ["In", 0.3138, 0.4302, 0.0054], ["Ga", 0.4893, 0.2486, 0.9962], ["In", 0.6996, 0.0452, 0.9967], ["Ga", 0.5036, 0.7269, 0.003], ["In", 0.6771, 0.53, 0.0028], ["O", 0.0821, 0.0896, 0.6206], ["O", 0.2341, 0.4319, 0.5872], ["Si", 0.4333, 0.1233, 0.8767], ["Sr", 0.0263, 0.4041, 0.9115], ["Si", 0.7557, 0.3503, 0.5115], ["O", 0.8892, 0.0485, 0.556], ["N", 0.9658, 0.5883, 0.4731], ["O", 0.8909, 0.5719, 0.9241], ["O", 0.0408, 0.4916, 0.8489], ["N", 0.0753, 0.0435, 0.4586], ["Sr", 0.4646, 0.9172, 0.8007], ["N", 0.7592, 0.4391, 0.73], ["N", 0.9901, 0.7493, 0.9559], ["Sr", 0.4085, 0.6578, 0.7046], ["O", 0.3568, 0.9569, 0.6814], ["Sr", 0.0083, 0.963, 0.6696], ["Sr", 0.9807, 0.9334, 0.5063], ["Si", 0.0867, 0.5788, 0.8216], ["O", 0.227, 0.3438, 0.9003], ["O", 0.8566, 0.6212, 0.5355], ["O", 0.7497, 0.2505, 0.4799], ["Si", 0.7176, 0.545, 0.7035], ["Sr", 0.9723, 0.6568, 0.5875], ["Sr", 0.6675, 0.9752, 0.6377], ["O", 0.4731, 0.9159, 0.5142], ["N", 0.1661, 0.6892, 0.5958], ["Si", 0.8287, 0.008, 0.9134], ["O", 0.7565, 0.9166, 0.5671], ["O", 0.5958, 0.6588, 0.8461], ["Si", 0.7752, 0.2086, 0.8821], ["Si", 0.6516, 0.2249, 0.5616], ["O", 0.238, 0.9787, 0.9507], ["O", 0.1525, 0.8359, 0.6472], ["N", 0.7155, 0.0329, 0.9396], ["N", 0.4705, 0.5985, 0.9054], ["Si", 0.8643, 0.4428, 0.6523], ["O", 0.6622, 0.7061, 0.783], ["Sr", 0.0015, 0.7049, 0.7241], ["N", 0.12, 0.773, 0.476], ["Si", 0.1902, 0.1383, 0.634], ["O", 0.2357, 0.7839, 0.5369], ["Si", 0.3741, 0.0662, 0.5811], ["O", 0.4437, 0.5066, 0.842], ["Si", 0.1926, 0.7161, 0.6402], ["Si", 0.7523, 0.5673, 0.6222], ["Sr", 0.0433, 0.2994, 0.6919], ["Sr", 0.8094, 0.026, 0.8126], ["Si", 0.2128, 0.2395, 0.8735], ["Si", 0.2495, 0.7778, 0.7586], ["O", 0.1407, 0.8391, 0.7484], ["O", 0.1225, 0.5101, 0.7865], ["O", 0.7867, 0.0766, 0.8763], ["O", 0.1494, 0.5873, 0.4495], ["Si", 0.889, 0.936, 0.5853], ["O", 0.4723, 0.2229, 0.855], ["O", 0.6795, 0.0076, 0.7668], ["O", 0.9403, 0.1245, 0.7067], ["O", 0.3027, 0.589, 0.5472], ["Sr", 0.8493, 0.5469, 0.8568], ["Si", 0.2177, 0.142, 0.7267], ["Si", 0.6713, 0.1443, 0.488], ["N", 0.6254, 0.1165, 0.4474], ["N", 0.7614, 0.2914, 0.551], ["N", 0.3668, 0.8305, 0.7434], ["O", 0.7091, 0.4256, 0.864], ["Si", 0.9932, 0.6508, 0.9244], ["O", 0.607, 0.3535, 0.8067], ["O", 0.447, 0.9476, 0.4451], ["O", 0.3898, 0.7116, 0.8477], ["Sr", 0.1017, 0.966, 0.7937], ["N", 0.2187, 0.1272, 0.6798], ["Sr", 0.0667, 0.3186, 0.8059], ["Si", 0.3053, 0.4594, 0.5524], ["Si", 0.762, 0.035, 0.5499], ["O", 0.2717, 0.3891, 0.5192], ["Si", 0.5223, 0.6847, 0.935], ["O", 0.3571, 0.1732, 0.5597], ["Si", 0.8035, 0.7427, 0.6704], ["Sr", 0.079, 0.8985, 0.916], ["O", 0.4246, 0.4343, 0.5645], ["O", 0.8775, 0.3163, 0.653], ["N", 0.7387, 0.4922, 0.6603], ["O", 0.7637, 0.2386, 0.8393], ["O", 0.5768, 0.1871, 0.7347], ["O", 0.9548, 0.0859, 0.7801], ["Sr", 0.3992, 0.3268, 0.8025], ["Si", 0.7191, 0.3581, 0.827], ["Sr", 0.7062, 0.7299, 0.5527], ["N", 0.3441, 0.1655, 0.7446], ["Sr", 0.7236, 0.8211, 0.7372], ["O", 0.7467, 0.5863, 0.4763], ["Si", 0.8589, 0.5573, 0.4988], ["Si", 0.2282, 0.8226, 0.4953], ["Si", 0.9164, 0.77, 0.808], ["N", 0.442, 0.1622, 0.6748], ["O", 0.9972, 0.6641, 0.8079], ["Sr", 0.5442, 0.3776, 0.8886], ["Sr", 0.4473, 0.311, 0.5117], ["N", 0.0416, 0.2394, 0.9516], ["O", 0.6465, 0.4187, 0.5032], ["O", 0.1266, 0.0564, 0.5265], ["Sr", 0.6204, 0.9367, 0.8865], ["N", 0.308, 0.0747, 0.6212], ["Si", 0.8856, 0.8131, 0.8687], ["O", 0.2344, 0.271, 0.8324], ["O", 0.3088, 0.1514, 0.8892], ["N", 0.5936, 0.1635, 0.978], ["O", 0.911, 0.8078, 0.6783], ["O", 0.6885, 0.0549, 0.6968], ["O", 0.959, 0.4948, 0.6772], ["N", 0.2485, 0.65, 0.7489], ["O", 0.2312, 0.8177, 0.8764], ["Si", 0.3459, 0.076, 0.6652], ["O", 0.1015, 0.6414, 0.6639], ["O", 0.6986, 0.11, 0.5773], ["O", 0.5958, 0.1854, 0.5211], ["O", 0.4004, 0.3574, 0.4478], ["O", 0.8639, 0.9879, 0.6235], ["Sr", 0.4817, 0.6169, 0.5768], ["O", 0.3367, 0.9493, 0.5644], ["O", 0.0527, 0.3302, 0.5846], ["O", 0.4301, 0.7511, 0.959], ["Si", 0.8358, 0.3881, 0.761], ["N", 0.6733, 0.2363, 0.9084], ["O", 0.1909, 0.6383, 0.8398], ["Si", 0.2644, 0.7469, 0.8426], ["O", 0.1101, 0.6211, 0.5272], ["O", 0.7377, 0.0473, 0.5077], ["Sr", 0.6143, 0.5226, 0.7768], ["O", 0.969, 0.7247, 0.887], ["N", 0.0936, 0.1861, 0.882], ["N", 0.7933, 0.6559, 0.7048], ["Sr", 0.7631, 0.238, 0.7008], ["O", 0.8927, 0.8051, 0.768], ["N", 0.5999, 0.643, 0.9726], ["Si", 0.4787, 0.6169, 0.8602], ["O", 0.4361, 0.0042, 0.8594], ["Sr", 0.2447, 0.1992, 0.9492], ["N", 0.972, 0.8507, 0.57], ["N", 0.9576, 0.8721, 0.835], ["Sr", 0.4112, 0.2987, 0.6159], ["Sr", 0.1565, 0.9083, 0.5872], ["Si", 0.1797, 0.0584, 0.4863], ["Si", 0.3757, 0.9485, 0.725], ["Si", 0.6266, 0.5438, 0.49], ["O", 0.809, 0.6847, 0.6291], ["Sr", 0.1772, 0.237, 0.5412], ["O", 0.5932, 0.5686, 0.7134], ["O", 0.1011, 0.5831, 0.9213], ["N", 0.2651, 0.951, 0.4877], ["N", 0.951, 0.0476, 0.9231], ["Si", 0.9756, 0.1636, 0.7466], ["O", 0.8933, 0.2457, 0.897], ["N", 0.915, 0.2877, 0.7504], ["N", 0.4922, 0.0138, 0.7318], ["Sr", 0.7693, 0.7405, 0.9454], ["O", 0.3084, 0.6809, 0.6527], ["O", 0.1242, 0.5016, 0.717], ["O", 0.5643, 0.2669, 0.587], ["O", 0.5865, 0.6176, 0.5215], ["O", 0.2121, 0.256, 0.618], ["O", 0.5484, 0.5392, 0.4566], ["Si", 0.4597, 0.147, 0.7192], ["N", 0.1347, 0.4231, 0.6499], ["Si", 0.1453, 0.3696, 0.6105], ["O", 0.4984, 0.0189, 0.5814], ["Si", 0.462, 0.9095, 0.5581], ["Si", 0.6252, 0.1411, 0.9343], ["O", 0.8536, 0.4272, 0.5016], ["O", 0.2979, 0.4373, 0.7564], ["O", 0.2445, 0.1701, 0.4794], ["O", 0.6313, 0.863, 0.8286], ["O", 0.5091, 0.096, 0.9137], ["Si", 0.3921, 0.9081, 0.48], ["N", 0.8073, 0.7355, 0.8373], ["N", 0.2926, 0.0428, 0.7473], ["O", 0.66, 0.5866, 0.5949], ["N", 0.8169, 0.4221, 0.8034], ["Si", 0.0897, 0.5186, 0.6746], ["Si", 0.2098, 0.5253, 0.752], ["N", 0.8194, 0.879, 0.9], ["Si", 0.0842, 0.644, 0.4843], ["O", 0.5917, 0.7784, 0.9168], ["O", 0.5168, 0.8075, 0.5731], ["Sr", 0.9059, 0.2201, 0.5947], ["Si", 0.9971, 0.1695, 0.9134], ["N", 0.1107, 0.1888, 0.7462], ["O", 0.7021, 0.8212, 0.6693], ["O", 0.2571, 0.811, 0.8047], ["N", 0.3856, 0.3259, 0.9723], ["Sr", 0.2687, 0.5287, 0.8942], ["O", 0.3424, 0.7825, 0.4757], ["Si", 0.203, 0.6687, 0.5548], ["Si", 0.6209, 0.0573, 0.7331], ["O", 0.8626, 0.4963, 0.6111], ["Sr", 0.3665, 0.8906, 0.9142], ["Si", 0.6731, 0.7434, 0.8238]]}, "structure_after_r2scan": {"lattice_angstrom": [[12.697, 0.0, 0.0], [0.0, 12.697, 0.0], [0.0, 0.0, 37.313]], "sites_fractional": [["Ga", 0.0362, 0.0151, 0.4146], ["In", 0.2784, 0.2624, 0.4303], ["Ga", 0.0214, 0.5428, 0.4264], ["In", 0.2518, 0.7181, 0.4208], ["Ga", 0.5396, 0.0209, 0.4198], ["In", 0.723, 0.2185, 0.4191], ["Ga", 0.4793, 0.4623, 0.4235], ["In", 0.7954, 0.7681, 0.445], ["Sb", 0.1156, 0.3739, 0.3914], ["Sb", 0.395, 0.1335, 0.382], ["Sb", 0.1311, 0.8641, 0.3796], ["Sb", 0.3949, 0.6108, 0.3801], ["Sb", 0.6214, 0.3739, 0.3802], ["Sb", 0.8876, 0.1225, 0.3806], ["Sb", 0.6352, 0.8606, 0.3872], ["Sb", 0.8863, 0.6442, 0.384], ["Ga", 0.0039, 0.256, 0.3417], ["In", 0.2595, 0.0065, 0.3408], ["Ga", 0.0013, 0.7514, 0.3384], ["In", 0.2431, 0.4935, 0.3422], ["Ga", 0.5025, 0.2534, 0.3383], ["In", 0.7468, 0.9928, 0.3409], ["Ga", 0.5083, 0.757, 0.3416], ["In", 0.7596, 0.5089, 0.3417], ["Sb", 0.1164, 0.125, 0.2978], ["Sb", 0.3836, 0.375, 0.2978], ["Sb", 0.1164, 0.625, 0.2978], ["Sb", 0.3836, 0.875, 0.2978], ["Sb", 0.6164, 0.125, 0.2978], ["Sb", 0.8836, 0.375, 0.2978], ["Sb", 0.6164, 0.625, 0.2978], ["Sb", 0.8836, 0.875, 0.2978], ["Ga", 0.0, 0.0, 0.2552], ["In", 0.25, 0.25, 0.2552], ["Ga", 0.0, 0.5, 0.2552], ["In", 0.25, 0.75, 0.2552], ["Ga", 0.5, 0.0, 0.2552], ["In", 0.75, 0.25, 0.2552], ["Ga", 0.5, 0.5, 0.2552], ["In", 0.75, 0.75, 0.2552], ["Sb", 0.1164, 0.375, 0.2127], ["Sb", 0.3836, 0.125, 0.2127], ["Sb", 0.1164, 0.875, 0.2127], ["Sb", 0.3836, 0.625, 0.2127], ["Sb", 0.6164, 0.375, 0.2127], ["Sb", 0.8836, 0.125, 0.2127], ["Sb", 0.6164, 0.875, 0.2127], ["Sb", 0.8836, 0.625, 0.2127], ["Ga", 0.0, 0.25, 0.1701], ["In", 0.25, 0.0, 0.1701], ["Ga", 0.0, 0.75, 0.1701], ["In", 0.25, 0.5, 0.1701], ["Ga", 0.5, 0.25, 0.1701], ["In", 0.75, 0.0, 0.1701], ["Ga", 0.5, 0.75, 0.1701], ["In", 0.75, 0.5, 0.1701], ["Sb", 0.1164, 0.125, 0.1276], ["Sb", 0.3836, 0.375, 0.1276], ["Sb", 0.1164, 0.625, 0.1276], ["Sb", 0.3836, 0.875, 0.1276], ["Sb", 0.6164, 0.125, 0.1276], ["Sb", 0.8836, 0.375, 0.1276], ["Sb", 0.6164, 0.625, 0.1276], ["Sb", 0.8836, 0.875, 0.1276], ["Ga", 0.9921, 0.0065, 0.0856], ["In", 0.2469, 0.2493, 0.0843], ["Ga", 0.9975, 0.5006, 0.0848], ["In", 0.2505, 0.7477, 0.086], ["Ga", 0.497, 0.9987, 0.0854], ["In", 0.7546, 0.2493, 0.0841], ["Ga", 0.5001, 0.5011, 0.0871], ["In", 0.7479, 0.7542, 0.0832], ["Sb", 0.1158, 0.3808, 0.0405], ["Sb", 0.383, 0.121, 0.0422], ["Sb", 0.1067, 0.87, 0.0456], ["Sb", 0.3823, 0.618, 0.0432], ["Sb", 0.6044, 0.3693, 0.0448], ["Sb", 0.876, 0.12, 0.0379], ["Sb", 0.6121, 0.8831, 0.0394], ["Sb", 0.8712, 0.6156, 0.039], ["Ga", 0.0041, 0.2442, 0.0004], ["In", 0.2515, 0.9781, 0.0047], ["Ga", 0.0035, 0.7411, 0.0034], ["In", 0.31, 0.4382, 0.0066], ["Ga", 0.49, 0.2574, 0.9958], ["In", 0.6957, 0.0524, 0.9966], ["Ga", 0.5111, 0.7308, 0.0025], ["In", 0.6823, 0.5326, 0.0035], ["O", 0.0964, 0.0876, 0.6189], ["O", 0.2367, 0.4356, 0.5838], ["Si", 0.4405, 0.1306, 0.8749], ["Sr", 0.0244, 0.4136, 0.912], ["Si", 0.7529, 0.3532, 0.5095], ["O", 0.883, 0.0566, 0.5578], ["N", 0.9639, 0.5914, 0.4716], ["O", 0.9067, 0.5811, 0.9241], ["O", 0.0671, 0.505, 0.8465], ["N", 0.064, 0.0606, 0.458], ["Sr", 0.4753, 0.9279, 0.7993], ["N", 0.7658, 0.4467, 0.733], ["N", 0.0092, 0.7567, 0.9565], ["Sr", 0.4288, 0.6757, 0.6987], ["O", 0.3739, 0.9674, 0.6785], ["Sr", 0.014, 0.9658, 0.6672], ["Sr", 0.9705, 0.9474, 0.5063], ["Si", 0.0982, 0.601, 0.8205], ["O", 0.2124, 0.3393, 0.8957], ["O", 0.8543, 0.6228, 0.5338], ["O", 0.7469, 0.2493, 0.4794], ["Si", 0.7237, 0.5503, 0.7059], ["Sr", 0.9734, 0.6634, 0.5858], ["Sr", 0.6762, 0.9827, 0.643], ["O", 0.4588, 0.9138, 0.5084], ["N", 0.1672, 0.6974, 0.5927], ["Si", 0.8312, 0.0152, 0.9173], ["O", 0.7507, 0.9245, 0.5703], ["O", 0.6066, 0.6573, 0.8458], ["Si", 0.793, 0.216, 0.8836], ["Si", 0.6479, 0.2326, 0.5613], ["O", 0.2498, 0.9856, 0.951], ["O", 0.1579, 0.8431, 0.6445], ["N", 0.7134, 0.0416, 0.9402], ["N", 0.4822, 0.5989, 0.9057], ["Si", 0.8682, 0.4509, 0.6521], ["O", 0.6759, 0.7112, 0.7837], ["Sr", 0.0007, 0.7044, 0.725], ["N", 0.0897, 0.7931, 0.4791], ["Si", 0.2026, 0.1422, 0.6313], ["O", 0.2342, 0.7917, 0.533], ["Si", 0.3786, 0.0762, 0.5762], ["O", 0.4496, 0.5166, 0.8406], ["Si", 0.1953, 0.7226, 0.637], ["Si", 0.754, 0.5767, 0.6241], ["Sr", 0.0506, 0.2969, 0.685], ["Sr", 0.8262, 0.0513, 0.8133], ["Si", 0.2058, 0.2251, 0.8738], ["Si", 0.2724, 0.7732, 0.7568], ["O", 0.155, 0.82, 0.749], ["O", 0.1138, 0.5555, 0.7801], ["O", 0.8011, 0.0836, 0.879], ["O", 0.1461, 0.6124, 0.448], ["Si", 0.8851, 0.9427, 0.5862], ["O", 0.4753, 0.2263, 0.8498], ["O", 0.6802, 0.0183, 0.7724], ["O", 0.9522, 0.1273, 0.7029], ["O", 0.3024, 0.5971, 0.5442], ["Sr", 0.8767, 0.5666, 0.8548], ["Si", 0.228, 0.1482, 0.7231], ["Si", 0.6662, 0.1452, 0.4888], ["N", 0.6207, 0.1142, 0.4483], ["N", 0.757, 0.2982, 0.5496], ["N", 0.3801, 0.8365, 0.7392], ["O", 0.7651, 0.4266, 0.8679], ["Si", 0.0085, 0.6619, 0.9241], ["O", 0.6471, 0.3772, 0.8131], ["O", 0.4321, 0.9437, 0.4394], ["O", 0.402, 0.7223, 0.8513], ["Sr", 0.1105, 0.9621, 0.7898], ["N", 0.2344, 0.1354, 0.6768], ["Sr", 0.0857, 0.3486, 0.7943], ["Si", 0.3051, 0.4675, 0.5484], ["Si", 0.7554, 0.0419, 0.5524], ["O", 0.2694, 0.3978, 0.5153], ["Si", 0.5314, 0.6871, 0.9349], ["O", 0.3547, 0.1832, 0.5554], ["Si", 0.8059, 0.7484, 0.6729], ["Sr", 0.0893, 0.9304, 0.9099], ["O", 0.4247, 0.442, 0.5603], ["O", 0.8795, 0.3239, 0.6518], ["N", 0.7445, 0.4997, 0.6622], ["O", 0.7918, 0.2426, 0.8399], ["O", 0.5858, 0.1956, 0.7359], ["O", 0.9691, 0.0871, 0.7754], ["Sr", 0.3717, 0.3021, 0.7994], ["Si", 0.7653, 0.3691, 0.8288], ["Sr", 0.7079, 0.7362, 0.5522], ["N", 0.353, 0.1713, 0.7423], ["Sr", 0.7377, 0.8344, 0.7395], ["O", 0.7462, 0.5877, 0.474], ["Si", 0.8575, 0.559, 0.497], ["Si", 0.2079, 0.8325, 0.4921], ["Si", 0.9228, 0.7896, 0.8106], ["N", 0.4592, 0.1705, 0.6736], ["O", 0.0024, 0.6847, 0.8138], ["Sr", 0.5737, 0.3843, 0.8758], ["Sr", 0.444, 0.314, 0.5092], ["N", 0.0473, 0.2499, 0.955], ["O", 0.6446, 0.4211, 0.5], ["O", 0.1229, 0.0671, 0.5253], ["Sr", 0.6268, 0.9424, 0.8867], ["N", 0.3252, 0.0897, 0.6184], ["Si", 0.8908, 0.8278, 0.8709], ["O", 0.2124, 0.2467, 0.8312], ["O", 0.3181, 0.1577, 0.8881], ["N", 0.5957, 0.1754, 0.9771], ["O", 0.9101, 0.8178, 0.6821], ["O", 0.7055, 0.0589, 0.7023], ["O", 0.9674, 0.498, 0.6761], ["N", 0.2916, 0.6432, 0.749], ["O", 0.2399, 0.837, 0.8721], ["Si", 0.3621, 0.087, 0.6623], ["O", 0.1012, 0.6502, 0.66], ["O", 0.6954, 0.1208, 0.5794], ["O", 0.5917, 0.1904, 0.5214], ["O", 0.4024, 0.3603, 0.4458], ["O", 0.8648, 0.9925, 0.6251], ["Sr", 0.4821, 0.623, 0.5743], ["O", 0.3336, 0.9592, 0.5617], ["O", 0.0511, 0.3419, 0.5846], ["O", 0.4391, 0.7549, 0.9587], ["Si", 0.8514, 0.3924, 0.7601], ["N", 0.6868, 0.2453, 0.9076], ["O", 0.2065, 0.6536, 0.8372], ["Si", 0.2809, 0.7601, 0.8411], ["O", 0.1087, 0.628, 0.525], ["O", 0.7309, 0.0497, 0.5099], ["Sr", 0.6064, 0.5331, 0.7789], ["O", 0.9754, 0.7384, 0.8883], ["N", 0.1103, 0.1493, 0.8927], ["N", 0.7991, 0.6612, 0.7073], ["Sr", 0.7699, 0.2456, 0.7003], ["O", 0.9073, 0.8207, 0.7698], ["N", 0.6087, 0.6477, 0.9733], ["Si", 0.4877, 0.6228, 0.861], ["O", 0.4454, 0.0101, 0.8593], ["Sr", 0.2481, 0.1981, 0.9485], ["N", 0.966, 0.8569, 0.5698], ["N", 0.9627, 0.8912, 0.838], ["Sr", 0.4086, 0.3131, 0.6137], ["Sr", 0.1548, 0.9139, 0.5843], ["Si", 0.1721, 0.0683, 0.4846], ["Si", 0.3876, 0.956, 0.7224], ["Si", 0.6266, 0.5474, 0.4883], ["O", 0.814, 0.6919, 0.6318], ["Sr", 0.1733, 0.2484, 0.5389], ["O", 0.598, 0.5714, 0.7142], ["O", 0.114, 0.5919, 0.9189], ["N", 0.2527, 0.9577, 0.4839], ["N", 0.9477, 0.0543, 0.9326], ["Si", 0.9879, 0.1681, 0.7426], ["O", 0.9118, 0.2484, 0.8991], ["N", 0.9251, 0.2913, 0.7456], ["N", 0.503, 0.0218, 0.7314], ["Sr", 0.78, 0.7345, 0.9433], ["O", 0.3108, 0.685, 0.6496], ["O", 0.1366, 0.5216, 0.7145], ["O", 0.5624, 0.277, 0.5869], ["O", 0.5917, 0.6202, 0.5208], ["O", 0.2118, 0.2625, 0.616], ["O", 0.545, 0.5469, 0.4557], ["Si", 0.4722, 0.1536, 0.7179], ["N", 0.1467, 0.4324, 0.6485], ["Si", 0.1489, 0.3784, 0.6088], ["O", 0.5007, 0.027, 0.572], ["Si", 0.456, 0.915, 0.5525], ["Si", 0.6303, 0.1534, 0.9332], ["O", 0.8519, 0.4287, 0.4995], ["O", 0.2597, 0.4246, 0.7644], ["O", 0.241, 0.1775, 0.4775], ["O", 0.6281, 0.8631, 0.8301], ["O", 0.5165, 0.1133, 0.9118], ["Si", 0.376, 0.9103, 0.475], ["N", 0.8134, 0.752, 0.8389], ["N", 0.3014, 0.049, 0.7447], ["O", 0.6596, 0.6004, 0.5978], ["N", 0.8633, 0.4222, 0.8033], ["Si", 0.097, 0.528, 0.6723], ["Si", 0.2146, 0.5369, 0.7512], ["N", 0.8239, 0.8873, 0.9033], ["Si", 0.0741, 0.6612, 0.4834], ["O", 0.6017, 0.7802, 0.9167], ["O", 0.5107, 0.8134, 0.5681], ["Sr", 0.8995, 0.2374, 0.5921], ["Si", 0.0037, 0.1684, 0.9197], ["N", 0.1212, 0.199, 0.7412], ["O", 0.7018, 0.8241, 0.6722], ["O", 0.2855, 0.8167, 0.8019], ["N", 0.377, 0.3272, 0.9755], ["Sr", 0.2706, 0.5224, 0.8875], ["O", 0.3194, 0.7861, 0.4698], ["Si", 0.2029, 0.6772, 0.5515], ["Si", 0.6301, 0.0657, 0.7368], ["O", 0.8623, 0.505, 0.6111], ["Sr", 0.3734, 0.893, 0.913], ["Si", 0.6801, 0.7487, 0.8247]]}, "definitions": "The barrier for holes is the channel's valence edge less the insulator's, and that for electrons is the insulator's conduction edge less the channel's. By our own rule, the glass's valence edge passes over one filled level for every 20 anions, which in oxides usually puts it 0.2 to 0.7 eV under the highest, and with nitrogen can put it further. Its conduction edge passes over up to as many empty levels that are spread over fewer than ten atoms.", "notes_on_the_results": {"caveats": ["The channel has next to no gap in this calculation, and any that the real one has would lower the barrier for electrons."]}, "run_times": ["r²SCAN and HSE06 on the channel's crystal in our DFT code (8 atoms): 296 s on 16 vCPUs (Intel Xeon).", "melt, quench and vibrations of the glass with PET-MAD, 6 runs (115 atoms): 3,086 to 3,284 s each on 4 vCPUs (AMD EPYC).", "r²SCAN relaxation of the glass in our DFT code, 6 runs (115 atoms): 226 to 850 s each on 16 vCPUs (AMD EPYC, Intel Xeon).", "levels of the glass in our DFT code, once with HSE06 and twice with dielectric-dependent PBE0, 6 runs (115 atoms): 249 to 459 s each on 16 vCPUs (AMD EPYC, Intel Xeon).", "melt and quench of the insulator on the channel with PET-MAD, 10 runs (285 atoms): 802 to 4,012 s each on 16 vCPUs (AMD EPYC, Intel Xeon).", "r²SCAN relaxation of the stack in our DFT code, 10 runs (285 atoms): 461 to 1,709 s each on 16 vCPUs (AMD EPYC, Intel Xeon)."]}